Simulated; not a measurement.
{"formula": "ZnCm2(SO4)2(TeO3)2", "space_group": "P-1", "property": "refractive index and optical absorption", "method": {"name": "r²SCAN by independent particles, moved to HSE06's gap, without excitons, local fields, phonons or spin–orbit coupling", "program": "dft", "known_error": "We have no test on magnets, and in our tests on 54 other crystals with direct gaps over 1.2 eV, it missed the refractive index measured below the gap by 3% on average."}, "notes": ["In a magnet one shift for all transitions is crude, and those within an ion's own shell, which colour many such crystals, are missing. If p, d or f levels of Cm and Te form a band edge, spin–orbit coupling mixes them, which can brighten a weak or forbidden transition, though not one that parity forbids, and can shrink the spread between polarisations. r²SCAN misplaces the f levels of Cm, so the transitions from or to them are unreliable.", "Spin–orbit coupling, which is left out, narrows the band gap by an estimated 0.66 eV, and may move the onsets by as much.", "The onsets share the error of HSE06's gap. We have no test on such magnets, and in our tests on four magnetic dioxides of actinides HSE06 missed the measured gap by 0.3 eV on average.", "Coordinates of k are in the reciprocal axes of the conventional cell.", "The remaining notes are on the crystal's structure and ground state.", "Nearly all the compounds of Cm from which the hull is built are copies of like elements' compounds, so a missing competing phase is likelier than usual.", "The gap in r²SCAN is typically 20 to 30% too narrow, by our tests.", "With spin–orbit coupling a gap in r²SCAN is usually too narrow, so it needn't be nearer the real one than the gap without.", "r²SCAN can choose the wrong magnetic order, or give one to a crystal that really has none."], "structure": {"cell": {"a": 5.328, "b": 7.966, "c": 8.228, "alpha": 64.04, "beta": 73.13, "gamma": 85.75}, "sites": [["Zn", "1a", 0, 0, 0], ["Cm", "2i", 0.0846, 0.2511, 0.5164], ["Te", "2i", 0.4828, 0.7323, 0.1556], ["S", "2i", 0.2322, 0.7516, 0.7551], ["O", "2i", 0.1005, 0.5915, 0.7615], ["O", "2i", 0.1234, 0.7746, 0.9294], ["O", "2i", 0.1822, 0.9192, 0.5902], ["O", "2i", 0.251, 0.9243, 0.1604], ["O", "2i", 0.2567, 0.5653, 0.3889], ["O", "2i", 0.2814, 0.191, 0.7556], ["O", "2i", 0.4833, 0.2715, 0.2755]], "relaxed_in": "r²SCAN", "starting_structure": "a guess, made by putting other elements into another crystal's structure, with its cell estimated from like compounds, by learned potentials and a fit to DFT's volumes"}, "values": {"refractive_index_at_long_wavelengths": 1.82, "electronic_permittivity": 3.33, "refractive_index_at_589_nm": 1.85, "refractive_index_at_589_nm_by_polarisation": {"at 32° from c": 1.8, "at 57° from b": 1.86, "at 22° from a": 1.89}, "birefringence_at_long_wavelengths": 0.076, "birefringence_at_589_nm": 0.084, "abbe_number": 46, "onset_of_direct_absorption_at_1_per_μm_eV": 5.94, "onset_above_band_gap_eV": 0.11, "onset_of_direct_absorption_at_10_per_μm_eV": 6.05, "direct_absorption_at_589_nm_per_μm": 0, "efficiency_of_an_ideal_solar_cell_0.5_μm_thick_by_direct_absorption_percent": 0.0}, "ground_state": {"method": "r²SCAN", "program": "dft", "energy_above_hull_meV_per_atom": 0, "magnetic_order": "antiferromagnetic"}, "notes_on_the_results": {"notes": ["Every transition is moved up by 1.44 eV, which makes the least direct gap 5.94 eV, as in HSE06. The band gap in HSE06 is 5.83 eV, and without phonons nothing is absorbed between the two.", "The transition across r²SCAN's least direct gap, at the zone-boundary point k = (0.5, 0, 0.5), is weak: its Kane energy 2|p|²/m is 0.12 eV, as a mean over polarisations. The first transition at that point whose mean Kane energy is 1 eV or more lies 2.21 eV higher.", "Some polarisation reaches 1 per μm at 5.94 eV, and at 6.05 eV all of them do, a spread of 0.11 eV. The first polarisation lies at 46° from a and the last at 26° from b, 85° apart.", "Up to 13 eV, the mean ε₂, smoothed by 0.1 eV, has peaks of 3.1 at 7.1 eV, 3.3 at 8.2 eV, 3.2 at 9.8 eV and 3.6 at 11.8 eV."]}, "run_times": {"this_property": ["HSE06 single point with band energies (21 atoms, 24 k-points, bands at 5 k-points, spin-polarised): 3.5 min on 16 vCPUs (AMD EPYC).", "r²SCAN single point with independent-particle optics, 2 runs (21 atoms, 140 k-points, spin-polarised): 3.6 min (1 k-point for the optics, 65 empty bands) and 8.6 min (88 empty bands, k·p interpolation between the k-points) on 16 vCPUs.", "Together these used 4.2 vCPU-hours."]}}